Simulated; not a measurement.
{"material": "Hf0.5Zr0.5O2 with Er on 6.25% of the cation sites and compensating vacancies on 1.56% of the O sites, as a (111) film at 0% biaxial strain", "wanted": "its permittivity, stiffness and piezoelectric constants", "series": ["Hf0.5Zr0.5O2 with 2 X on cation sites and 1 anion vacancy, in a cell of 32 formula units, as a (111) film at 0% strain: the element X changes", "Fluorite oxides with 2 Er on cation sites and 1 anion vacancy, in a cell of 32 formula units, as a (111) film at 0% strain: the host changes", "Hf0.5Zr0.5O2 with 2 Er on cation sites and 1 anion vacancy, in a cell of 32 formula units, as a (111) film: the strain changes"], "method": "Plane-wave PAW DFT in our DFT code, at 0 K, in a neutral periodic cell of 32 formula units, Hf15Zr15Er2O63, with a smooth cutoff centred at 570 eV (510 in HSE06). Structures were searched with the learned potential PET-MAD, and relaxed on the forces of r²SCAN+rVV10. The cations are in one fixed quasi-random arrangement. Vacancies and guest anions are on the lowest sites that a search of each stress-free phase found. The search for the tetragonal phase leans against forms in which Hf and Zr lose their eighth bond, so such a form can lie lower. The film is a bulk cell with no surfaces, whose plane is held at this strain from the same composition's stress-free polar phase (positive is tensile). It can stretch and shear out of that plane. The other phases are clamped to that plane, each in the lowest of the orientations that fit it best. One that wasn't found may last in an orientation that fits less well. The 4f shell of Er is held in the core. Values in r²SCAN, PBEsol and LDA are each relaxed again in that functional, on its own lattice. Gaps are between the last filled and the first empty level on four k-points that include Γ, after a search for lower electronic states, and HSE06's are on the r²SCAN+rVV10 structures. Optical permittivities and Born charges are by perturbation theory, on k-points that our DFT code refines. The ions' harmonic response, the stiffness and the Berry phases are by finite differences on the k-point (¼, ¼, ¼).", "definitions": "Permittivities are relative and at fixed strain, stiffnesses are at fixed field, and piezoelectric constants are the proper ones. All are those of one domain, with no part from moving walls, hopping defects or a change of phase. Axes 1, 2 and 3 are x, y and z, which lie along or near each cell's a, b and c. In the polar phase a is the long axis, and c points along the polarisation as counted from the fluorite structure. The tetragonal phase has a cell like the fluorite's, and its fourfold axis is that of its largest shift, which is usually a. d33f is along the normal of the film, with the plane across it clamped. A mean is a third of the trace. Stiffnesses are the slopes of the stress in the strained state, and C13 is that of σ3. The effective polar frequency is that at which one vibration with all the Born charges' strength would give the ions' part of the permittivity. The shifts are means along axis 3, for a field or a strain along it, and linearity is tested only there. Coordinations are Hoppe's effective ones.", "known_errors": ["Mean errors of r²SCAN+rVV10 against measurements at room temperature, with marks that were set beforehand: monoclinic and polar fluorites' static permittivity, 17% on 4 values (mark 25%); bulk yttria-stabilised zirconia's static permittivity, 21% on 4 values (mark 20%) and 44% on 1 change with doping, which misses; doped tetragonal and cubic films' static permittivity, 41% on 6 values (mark 25%), which misses; yttria-stabilised zirconia's optical permittivity, 9% on 1 value (mark 10%).", "For HfO2 and its alloys alone, the sizes were off by these amounts: static permittivity −31 to +145% (8 values).", "For ZrO2 and its alloys alone, the sizes were off by these amounts: static permittivity −11 to +27% (6 values); optical permittivity +9% (1 value).", "Laboratories differ by up to about half on these permittivities. Stiffnesses, piezoelectric constants, strained films and uncompensated vacancies weren't checked against measurements.", "Against denser k-meshes, in one or two doped cells, the semilocal permittivities, stiffnesses and e33 moved by 0.2% at most, and the shears' e by under 2%, but the one k-point splits tetragonal HfO2's two equal principal values by up to 6%.", "In 16 polar cells VASP, along our DFT code's patterns of shifts, differed on average by 2.9% in the ions' part of ε33, 3.7% in e33 and 0.6% in C33.", "In 3 doped hafnias, the standard deviation between two or three quasi-random arrangements was 0 to 2% in the monoclinic phase's mean static permittivity, 1 to 5% in the polar one's, 18 to 39% in the tetragonal one's and 7 to 43% in e33.", "In 5 doped zirconias, the standard deviation between two or three quasi-random arrangements was 0 to 1% in the monoclinic phase's mean static permittivity, 1 to 10% in the polar one's, 2 to 7% in the tetragonal one's and 3 to 32% in e33."], "phases": {"polar orthorhombic (Pca2₁)": {"mean_static_permittivity": {"r²SCAN+rVV10": 22.8, "r²SCAN": 23.5, "PBEsol": 24.1, "LDA": 22.8}, "static_permittivity_normal_to_the_film": {"r²SCAN+rVV10": 22.5, "r²SCAN": 23.2, "PBEsol": 23.8, "LDA": 22.5}, "static_permittivity_11_22_33": {"r²SCAN+rVV10": [19.8, 24.1, 24.5], "r²SCAN": [20.3, 25.0, 25.3], "PBEsol": [21.0, 26.0, 25.4], "LDA": [19.9, 24.4, 24.1]}, "mean_optical_permittivity": {"r²SCAN+rVV10": 4.83, "r²SCAN": 4.8, "PBEsol": 5.25, "LDA": 5.25}, "e33_C_per_m2": {"r²SCAN+rVV10": -1.34, "r²SCAN": -1.16, "PBEsol": -1.23, "LDA": -1.42}, "e31_C_per_m2": {"r²SCAN+rVV10": -1.25, "r²SCAN": -1.49, "PBEsol": -1.19, "LDA": -0.86}, "e32_C_per_m2": {"r²SCAN+rVV10": -1.53, "r²SCAN": -1.5, "PBEsol": -1.44, "LDA": -1.41}, "e15_C_per_m2": {"r²SCAN+rVV10": -0.17, "r²SCAN": -0.22, "PBEsol": -0.17, "LDA": -0.09}, "e24_C_per_m2": {"r²SCAN+rVV10": 0.67, "r²SCAN": 0.66, "PBEsol": 0.71, "LDA": 0.74}, "d33f_pm_per_V": {"r²SCAN+rVV10": -1.93, "r²SCAN": -2.02, "PBEsol": -1.75, "LDA": -1.47}, "C11_C22_C33_GPa": {"r²SCAN+rVV10": [377, 388, 383], "r²SCAN": [357, 387, 386], "PBEsol": [362, 373, 370], "LDA": [396, 392, 383]}, "C23_C13_C12_GPa": {"r²SCAN+rVV10": [128, 117, 151], "r²SCAN": [128, 109, 141], "PBEsol": [127, 116, 147], "LDA": [135, 133, 167]}, "C44_C55_C66_GPa": {"r²SCAN+rVV10": [86, 82, 119], "r²SCAN": [85, 77, 114], "PBEsol": [80, 77, 112], "LDA": [85, 85, 121]}, "gap_eV": {"r²SCAN+rVV10": 3.78, "r²SCAN": 3.86, "PBEsol": 3.39, "LDA": 3.35, "HSE06": 4.9}, "lattice_constants_A": {"r²SCAN+rVV10": [5.255, 5.057, 5.096], "r²SCAN": [5.271, 5.068, 5.111], "PBEsol": [5.246, 5.05, 5.09], "LDA": [5.2, 5.013, 5.047]}, "what_explains_them_in_r²SCAN+rVV10": {"angles_deg": [89.9, 90.0, 90.0], "volume_per_cation_site_A3": 33.85, "density_g_per_cm3": 8.259, "by_element": {"Er": {"coordination": 6.4, "bond_A": 2.248, "bader_charge_e": 2.2, "mean_born_charge_e": 3.92, "shift_against_O_pm_per_MV_per_cm": 1.02, "shift_against_O_pm_per_percent_of_strain": -1.64}, "Hf": {"coordination": 6.7, "bond_A": 2.131, "bader_charge_e": 2.73, "mean_born_charge_e": 5.22, "shift_against_O_pm_per_MV_per_cm": 0.79, "shift_against_O_pm_per_percent_of_strain": -1.0}, "Zr": {"coordination": 6.6, "bond_A": 2.142, "bader_charge_e": 2.69, "mean_born_charge_e": 5.3, "shift_against_O_pm_per_MV_per_cm": 0.84, "shift_against_O_pm_per_percent_of_strain": -1.0}, "O": {"coordination": 3.4, "bond_A": 2.14, "bader_charge_e": -1.36, "mean_born_charge_e": -2.63}}, "mean_stress_in_the_plane_GPa": 0.2, "anions'_mean_polar_shift_A": 0.272, "vacancies'_and_guest_anions'_sites": [{"what": "anion vacancy", "bonded_sites": ["Er", "Hf", "Zr"], "nearest_dopant_A": 2.0}], "effective_polar_frequency_per_cm": 303, "ions'_part_of_the_permittivity_33": {"linear": 19.8, "between fields of ±1 MV/cm": 19.8}, "with_the_ions_clamped": {"e33_C_per_m2": 0.6, "C33_GPa": 430}, "ions'_part_of_e33_C_per_m2": {"linear": -1.94, "between strains of ±0.5%": -1.94}}}, "tetragonal (P4₂/nmc)": {"orientation": "It has its fourfold axis at about 55° to the film's normal.", "mean_static_permittivity": {"r²SCAN+rVV10": 45.0, "r²SCAN": 45.8, "PBEsol": 45.3, "LDA": 39.1}, "static_permittivity_normal_to_the_film": {"r²SCAN+rVV10": 45.3, "r²SCAN": 42.8, "PBEsol": 43.3, "LDA": 37.4}, "static_permittivity's_principal_values": {"r²SCAN+rVV10": [20.2, 52.4, 62.5], "r²SCAN": [20.2, 56.6, 60.6], "PBEsol": [21.6, 56.1, 58.1], "LDA": [22.1, 44.0, 51.2]}, "mean_optical_permittivity": {"r²SCAN+rVV10": 4.88, "r²SCAN": 4.84, "PBEsol": 5.31, "LDA": 5.33}, "gap_eV": {"r²SCAN+rVV10": 4.66, "r²SCAN": 4.71, "PBEsol": 4.13, "LDA": 4.07, "HSE06": 5.8}, "lattice_constants_A": {"r²SCAN+rVV10": [5.182, 5.075, 5.088], "r²SCAN": [5.2, 5.09, 5.101], "PBEsol": [5.167, 5.069, 5.082], "LDA": [5.11, 5.028, 5.043]}, "share_of_Hf_and_Zr_with_eight_bonds_of_those_that_vacancies_allow": {"r²SCAN+rVV10": 0.99, "r²SCAN": 0.95, "PBEsol": 0.99, "LDA": 0.99}, "what_explains_them_in_r²SCAN+rVV10": {"angles_deg": [89.8, 90.9, 90.7], "volume_per_cation_site_A3": 33.44, "density_g_per_cm3": 8.36, "by_element": {"Er": {"coordination": 7.7, "bond_A": 2.306, "bader_charge_e": 2.23, "mean_born_charge_e": 3.97, "shift_against_O_pm_per_MV_per_cm": 2.03}, "Hf": {"coordination": 6.6, "bond_A": 2.136, "bader_charge_e": 2.73, "mean_born_charge_e": 5.27, "shift_against_O_pm_per_MV_per_cm": 2.2}, "Zr": {"coordination": 6.8, "bond_A": 2.159, "bader_charge_e": 2.7, "mean_born_charge_e": 5.38, "shift_against_O_pm_per_MV_per_cm": 2.08}, "O": {"coordination": 3.4, "bond_A": 2.156, "bader_charge_e": -1.36, "mean_born_charge_e": -2.66}}, "mean_stress_in_the_plane_GPa": 0.3, "anions'_mean_tetragonal_shift_along_a_b_c_A": [0.23, 0.0, 0.05], "vacancies'_and_guest_anions'_sites": [{"what": "anion vacancy", "bonded_sites": ["Hf", "Hf", "Zr", "Zr"], "nearest_dopant_A": 4.0}], "effective_polar_frequency_per_cm": 205, "ions'_part_of_the_permittivity_33": {"linear": 51.9, "between fields of ±1 MV/cm": 52.7}}}, "monoclinic (P2₁/c)": {"orientation": "It has its long axis (when stress-free) at about 55° to the film's normal, its twofold axis at about 55° to the film's normal and the normal within its acute angle.", "mean_static_permittivity": {"r²SCAN+rVV10": 25.9, "r²SCAN": 25.3, "PBEsol": 25.1}, "static_permittivity_normal_to_the_film": {"r²SCAN+rVV10": 24.0, "r²SCAN": 23.3, "PBEsol": 23.6}, "static_permittivity's_principal_values": {"r²SCAN+rVV10": [17.3, 24.1, 36.4], "r²SCAN": [17.1, 23.9, 34.9], "PBEsol": [17.9, 24.0, 33.5]}, "mean_optical_permittivity": {"r²SCAN+rVV10": 4.67, "r²SCAN": 4.63, "PBEsol": 5.05}, "gap_eV": {"r²SCAN+rVV10": 4.28, "r²SCAN": 4.36, "PBEsol": 3.87, "HSE06": 5.4}, "lattice_constants_A": {"r²SCAN+rVV10": [5.097, 5.184, 5.372], "r²SCAN": [5.107, 5.204, 5.409], "PBEsol": [5.091, 5.185, 5.379]}, "no_value": {"LDA": "It relaxed to a structure nearer to the tetragonal phase. It ended 0.13 Å rms from the pure tetragonal phase, with 0 atoms over 0.7 Å from its sites, and 11% of the way to the polar phase."}, "what_explains_them_in_r²SCAN+rVV10": {"angles_deg": [85.6, 88.7, 90.4], "volume_per_cation_site_A3": 35.37, "density_g_per_cm3": 7.905, "by_element": {"Er": {"coordination": 6.5, "bond_A": 2.278, "bader_charge_e": 2.22, "mean_born_charge_e": 3.91, "shift_against_O_pm_per_MV_per_cm": 0.57}, "Hf": {"coordination": 6.2, "bond_A": 2.117, "bader_charge_e": 2.73, "mean_born_charge_e": 5.19, "shift_against_O_pm_per_MV_per_cm": 0.54}, "Zr": {"coordination": 6.2, "bond_A": 2.131, "bader_charge_e": 2.69, "mean_born_charge_e": 5.28, "shift_against_O_pm_per_MV_per_cm": 0.55}, "O": {"coordination": 3.2, "bond_A": 2.133, "bader_charge_e": -1.36, "mean_born_charge_e": -2.62}}, "mean_stress_in_the_plane_GPa": 3.6, "vacancies'_and_guest_anions'_sites": [{"what": "anion vacancy", "bonded_sites": ["Hf", "Hf", "Zr"], "nearest_dopant_A": 3.6}], "effective_polar_frequency_per_cm": 274, "ions'_part_of_the_permittivity_33": {"linear": 13.4, "between fields of ±1 MV/cm": 13.4}}}}, "r²SCAN+rVV10_structure_of_the_polar_phase": {"cell_A": [[10.51, 0.004, 0.013], [-0.011, 10.113, 0.013], [-0.011, 0.004, 10.192]], "fractional_positions": {"Er": "0.9878 0.9947 0.9977; 0.7665 0.4843 0.7418", "Hf": "0.9844 0.9901 0.5016; 0.0188 0.7589 0.2503; 0.9847 0.4907 0.4967; 0.0157 0.2582 0.7501; 0.7355 0.7587 0.4983; 0.7340 0.2557 0.4980; 0.4984 0.7634 0.7406; 0.5145 0.7586 0.2487; 0.4860 0.4904 0.0032; 0.4866 0.4882 0.5035; 0.5160 0.2570 0.7514; 0.2663 0.9910 0.2482; 0.2346 0.7575 0.0000; 0.2324 0.7582 0.4979; 0.2332 0.2614 0.0033", "Zr": "0.0166 0.7559 0.7497; 0.9851 0.4912 0.0001; 0.0173 0.2591 0.2499; 0.7653 0.9885 0.7469; 0.7679 0.9942 0.2553; 0.7408 0.7673 0.0178; 0.7658 0.4920 0.2512; 0.7353 0.2583 0.0019; 0.4841 0.9921 0.9971; 0.4839 0.9938 0.4973; 0.5148 0.2590 0.2500; 0.2596 0.9932 0.7501; 0.2674 0.4888 0.7506; 0.2676 0.4927 0.2520; 0.2336 0.2570 0.4999", "O": "0.8579 0.8490 0.8729; 0.8828 0.8517 0.6240; 0.8691 0.8545 0.3780; 0.8803 0.8516 0.1334; 0.9296 0.5953 0.8245; 0.8237 0.5921 0.5562; 0.9373 0.5883 0.3143; 0.8130 0.5884 0.0635; 0.8733 0.3447 0.8766; 0.8853 0.3509 0.6207; 0.8653 0.3558 0.3752; 0.8841 0.3599 0.1267; 0.9305 0.0871 0.8021; 0.8129 0.0838 0.5625; 0.9356 0.0902 0.3231; 0.8121 0.0946 0.0793; 0.6145 0.8592 0.8733; 0.6288 0.8889 0.6246; 0.6150 0.8906 0.3756; 0.6323 0.8995 0.1273; 0.5829 0.6456 0.5945; 0.6843 0.6626 0.3201; 0.5718 0.6574 0.0728; 0.6141 0.3915 0.8767; 0.6284 0.3814 0.6196; 0.6171 0.3954 0.3749; 0.6332 0.3937 0.1259; 0.6777 0.1500 0.8262; 0.5671 0.1541 0.5736; 0.6809 0.1599 0.3232; 0.5627 0.1603 0.0701; 0.3619 0.8557 0.8713; 0.3785 0.8567 0.6192; 0.3647 0.8544 0.3708; 0.3867 0.8555 0.1213; 0.4481 0.5918 0.8257; 0.3267 0.5962 0.5758; 0.4369 0.5930 0.3273; 0.3215 0.5925 0.0727; 0.3678 0.3555 0.8755; 0.3847 0.3548 0.6259; 0.3686 0.3577 0.3772; 0.3829 0.3560 0.1256; 0.4331 0.0859 0.8164; 0.3158 0.0903 0.5698; 0.4334 0.0895 0.3189; 0.3169 0.0890 0.0681; 0.1197 0.8855 0.8697; 0.1325 0.8931 0.6212; 0.1165 0.8948 0.3749; 0.1404 0.8881 0.1283; 0.1872 0.6539 0.8227; 0.0723 0.6554 0.5704; 0.1843 0.6594 0.3226; 0.0667 0.6614 0.0701; 0.1184 0.3934 0.8754; 0.1344 0.3939 0.6258; 0.1177 0.3941 0.3753; 0.1365 0.4010 0.1258; 0.1801 0.1580 0.8262; 0.0672 0.1582 0.5706; 0.1861 0.1591 0.3200; 0.0715 0.1714 0.0755"}}, "notes_on_the_results": {"doubts": ["In every method the monoclinic cell lies 34 to 41% of the way from the pure phase to the tetragonal phase, so its permittivity can be far from an undistorted one's."]}, "run_times": ["one phase's search with PET-MAD, and its r²SCAN+rVV10 relaxations in our DFT code, 6 runs (95 atoms): 651 to 2,450 s each on 8 vCPUs (AMD EPYC).", "one phase's r²SCAN+rVV10 relaxations in our DFT code as a clamped film, with starts and steps from PET-MAD, 3 runs (95 atoms): 137 to 695 s each on 8 vCPUs (AMD EPYC, Intel Xeon).", "r²SCAN+rVV10 relaxations and responses to fields and strains, for 3 phases, in our DFT code (95 atoms): 3,612 s on 16 vCPUs (AMD EPYC).", "the phases relaxed again in r²SCAN, in our DFT code, with steps from PET-MAD (95 atoms): 308 s on 8 vCPUs (Intel Xeon).", "r²SCAN relaxations and responses to fields and strains, for 3 phases, in our DFT code (95 atoms): 2,361 s on 16 vCPUs (AMD EPYC).", "the phases relaxed again in PBEsol, in our DFT code, with steps from PET-MAD (95 atoms): 158 s on 8 vCPUs (Intel Xeon).", "PBEsol relaxations and responses to fields and strains, for 3 phases, in our DFT code (95 atoms): 2,474 s on 16 vCPUs (Intel Xeon).", "the phases relaxed again in LDA, in our DFT code, with steps from PET-MAD (95 atoms): 357 s on 8 vCPUs (Intel Xeon).", "LDA relaxations and responses to fields and strains, for 2 phases, in our DFT code (95 atoms): 1,044 s on 16 vCPUs (AMD EPYC).", "HSE06 single points in our DFT code, with a search for lower electronic states (95 atoms): 30 s on one H100."]}